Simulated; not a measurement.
{"formula": "Tl2AgNpCl8", "space_group": "P2/m", "property": "magnetic ground state among collinear orders", "method": {"name": "r²SCAN+U (U = 1 eV on Np)", "program": "dft", "known_error": "Our tests don't give its error for the magnetic order of a compound of Np or Pu, and it can choose the wrong order, or give one to a crystal that really has none."}, "notes": ["The moments are spins alone, and a site's is that within a sphere whose radius is about 0.4 of its atom's shortest bond.", "A label such as Cl1 counts that element's sites, in the structure's order.", "The values with spin–orbit coupling rest on a further run, with no atom moved and the spins started along c. All the others leave it out. A small change in an actinide's spin doesn't show that the coupling matters little.", "The moments on neptunium are the spins alone, without the orbital moment, which opposes the spin and is usually as large or larger. The real moments on neptunium, and their order, may be quite different, or they may vanish."], "caution": "Some of these results are doubtful; see the notes after them.", "values": {"magnetic_order": "antiferromagnetic", "kind_of_order_is_decided_in_this_method": true, "net_moment_μB_per_formula_unit": 0.0, "site_moments_μB": {"Ag": [0.32, -0.32], "Np": [2.87, -2.87], "Cl1": [0.11, -0.11], "Cl3": [0.06, -0.06]}, "with_spin_orbit": {"sizes_of_spin_moments_μB": {"Ag": 0.0, "Np": 2.73}}, "without_it_on_the_same_k_points": {"sizes_of_spin_moments_μB": {"Ag": 0.32, "Np": 2.87}}, "list_of_orders": [{"order": "the ground state's order (spins opposed in all of the Np–Np pairs at 6.60 Å, none at 7.01 Å and none at 8.21 Å)", "energy_meV_per_magnetic_atom": -14.9}, {"order": "spins opposed in all of the Np–Np pairs at 6.60 Å, all at 7.01 Å and none at 8.21 Å", "energy_meV_per_magnetic_atom": -10.7}, {"order": "spins opposed in none of the Np–Np pairs at 6.60 Å, all at 7.01 Å and none at 8.21 Å", "energy_meV_per_magnetic_atom": -10.3}, {"order": "parallel spins on Np with Ag opposed", "energy_meV_per_magnetic_atom": 0}]}, "structure": {"cell": {"a": 7.011, "b": 8.203, "c": 6.593, "beta": 92.42}, "sites": [["Tl", "2i", 0, 0.2314, 0], ["Ag", "1g", 0.5, 0, 0.5], ["Np", "1h", 0.5, 0.5, 0.5], ["Cl", "2m", 0.2072, 0, 0.3004], ["Cl", "2n", 0.1773, 0.5, 0.2887], ["Cl", "4o", 0.3711, 0.2662, 0.7318]], "relaxed_in": "r²SCAN+U (U = 1 eV on Np)", "starting_structure": "a calculated one from the Alexandria database"}, "ground_state": {"method": "r²SCAN+U", "program": "dft", "energy_above_hull_meV_per_atom": 81}, "notes_on_the_results": {"notes": ["By their coarse meshes of k-points, the list's energies can be several meV off.", "The crystal's relaxation moved far from the starting structure.", "Spins are opposed in all of the Np–Np pairs at 6.59 Å and in none at 7.01 Å. The spins form alternating (001) layers, 6.6 Å apart.", "This is the lowest state found from 14 collinear starts. The list's distances and energies, per Np, are from rougher runs with fewer k-points, on the structure relaxed from parallel spins. With the two compared states relaxed and with the full k-points, this state lies 14.3 meV per Np below the state whose large Np spins are parallel. The list leaves out further states, from +1.5 up.", "The electrons with a U may settle in several states, and this is the lowest that a search found in this cell.", "The crystal has moments on Ag, which has no U, and in our tests on such compounds so narrow a gap in r²SCAN+U was typically a seventh of HSE06's."]}}